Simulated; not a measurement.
{"material": "amorphous Nb₁O₁.₈₂N₀.₄₅ on 4H-SiC", "family": "amorphous insulators on GaN and silicon carbide", "design": {"channel": "4H-SiC", "host": "Nb", "guest": null, "share": 0.4, "nitrogen": 0.2}, "what": "one cell of amorphous Nb₁O₁.₈₂N₀.₄₅", "formula": "Nb31N15O55", "method": "Quenched from the melt with the learned potential PET-MAD, which also gave the vibrations, and relaxed with its cell in r²SCAN (our DFT code). The gap with vibrations is from one snapshot, so its difference from the gap at rest is noisy. A gap is at Γ. It passes over one filled level for every 20 anions, and up to as many empty ones that are spread over fewer than ten atoms. The number of empty levels that are passed over is 0 in r²SCAN, 0 in HSE06, and in dielectric-dependent PBE0 0 at rest and 1 in the snapshot. So those four gaps may not all end on the same level. With no empty level passed over in each, and the same filled ones, the gaps would be 2.81, 3.64, 3.96 and 3.62 eV. Our DFT code is version 0.2.0, and VASP is version 6.6.1, in our patched build r10. PET-MAD gives forces in two ways, as the gradient of its energy and by a quicker direct prediction, which needn't agree with it. This cell was quenched with the gradient, and the glasses in the method's own check against measurements with the direct forces. The optical permittivity is from r²SCAN in VASP.", "check_against_measurements": {"summary": "Barriers for holes were compared with 18 photoemission values from three groups, mostly of simple oxides on GaN. A change of insulator within one group's values was 0.63 eV off, against 1.03 eV for predicting no change, but among the metal oxides alone it was hardly better than predicting no change. Barriers for electrons failed the same check (1.6 eV off, no better than no change), and oxynitrides, the interface's own dipole and the other properties are unchecked.", "properties": {"barrier for holes": {"bar": "missed, with an error in a change of 0.63 eV, where 0.5 was allowed and predicting no change gives 1.03", "least_change_taken_as_resolved": "0.65 eV"}}, "failed": {"barrier for electrons": "an error in a change of 1.63 eV, against a bar of 0.50 and 1.60 for predicting no change"}}, "known_limit": "Against 12 measured cases on GaN and SiC, ten of this method's conduction edges were within about 0.8 eV, as often high as low. MgO's was about 3 eV too low, and that of an oxide of Al and Ti 1.5 eV too high. So a change in the barrier for electrons between insulators was no better than predicting none.", "caveats": ["By our own rule, a cell is partly crystallised if its cations' strongest Bragg peak is over half a perfect crystal's. Glassy ones have 0.15 to 0.4 of it, and some lie between.", "The hybrid's gaps of these glasses can miss those of real films by about 2 eV either way. Silica's is 9.9 eV against a measured 8.9 (Afanas'ev and Stesmans, 2000), and MgO's barriers on GaN are 2.3 eV for holes and 0.1 for electrons, against a measured 1.2 and 2.8 (Supardan and colleagues, 2019)."], "quench_ps": 13.8, "partly_crystallised": false, "density_g_cm3": 4.276, "optical_permittivity_zz": 5.126, "gap_ev": {"r2scan": 2.811, "hse06": 3.64, "dielectric_dependent_pbe0": 3.959, "dielectric_dependent_pbe0_with_vibrations": 3.834}, "cations": {"Nb": {"anions_around": 5.452, "median_bond_angstrom": 1.977}}, "largest_force_left_ev_angstrom": 0.053, "structure_from_learned_potential": {"lattice_angstrom": [[11.647, 0.0, 0.0], [0.0, 11.647, 0.0], [0.0, 0.0, 11.647]], "sites_fractional": [["O", 0.8473, 0.2452, 0.2613], ["Nb", 0.8457, 0.3886, 0.1769], ["Nb", 0.1052, 0.1957, 0.8914], ["Nb", 0.9723, 0.5035, 0.8807], ["O", 0.9437, 0.5549, 0.7234], ["O", 0.5274, 0.307, 0.8877], ["O", 0.8538, 0.1496, 0.5773], ["Nb", 0.083, 0.5354, 0.1257], ["Nb", 0.9392, 0.0313, 0.0801], ["O", 0.1123, 0.1613, 0.5267], ["O", 0.3597, 0.4647, 0.7431], ["N", 0.3132, 0.3377, 0.5191], ["Nb", 0.7611, 0.0653, 0.684], ["Nb", 0.419, 0.6234, 0.7749], ["O", 0.8202, 0.5765, 0.913], ["O", 0.4826, 0.7809, 0.7551], ["O", 0.9361, 0.3417, 0.4902], ["O", 0.0662, 0.7991, 0.8106], ["Nb", 0.8358, 0.6548, 0.6421], ["N", 0.0948, 0.588, 0.9518], ["Nb", 0.5295, 0.1683, 0.8078], ["Nb", 0.6935, 0.67, 0.908], ["O", 0.57, 0.6377, 0.3572], ["O", 0.2411, 0.8468, 0.9663], ["N", 0.226, 0.0159, 0.3769], ["O", 0.9755, 0.9407, 0.9648], ["O", 0.1291, 0.3565, 0.6509], ["O", 0.8671, 0.9836, 0.771], ["O", 0.9347, 0.6168, 0.3983], ["Nb", 0.4823, 0.58, 0.0319], ["N", 0.7823, 0.7708, 0.317], ["O", 0.4424, 0.8762, 0.3116], ["Nb", 0.4494, 0.8585, 0.1491], ["O", 0.7344, 0.346, 0.0542], ["O", 0.233, 0.2709, 0.8298], ["N", 0.4613, 0.9217, 0.988], ["N", 0.9203, 0.9033, 0.2049], ["Nb", 0.2197, 0.11, 0.2147], ["O", 0.4215, 0.7034, 0.1367], ["O", 0.6342, 0.6466, 0.0608], ["N", 0.0033, 0.4285, 0.2439], ["O", 0.018, 0.3557, 0.8617], ["Nb", 0.9983, 0.4665, 0.3987], ["O", 0.0446, 0.6788, 0.1967], ["O", 0.2456, 0.2531, 0.278], ["O", 0.2282, 0.1461, 0.0389], ["Nb", 0.083, 0.9946, 0.465], ["O", 0.6052, 0.9966, 0.7909], ["O", 0.0129, 0.1645, 0.7521], ["Nb", 0.5441, 0.8868, 0.652], ["O", 0.9563, 0.0645, 0.4004], ["N", 0.7656, 0.4896, 0.2672], ["Nb", 0.3032, 0.333, 0.6867], ["N", 0.5531, 0.5849, 0.8693], ["O", 0.0783, 0.9571, 0.6222], ["O", 0.941, 0.4571, 0.0482], ["O", 0.0699, 0.0785, 0.1943], ["N", 0.3429, 0.6209, 0.932], ["N", 0.612, 0.8899, 0.1444], ["Nb", 0.5824, 0.2999, 0.0462], ["N", 0.1551, 0.0334, 0.8602], ["O", 0.6852, 0.9699, 0.5866], ["O", 0.0484, 0.8433, 0.4057], ["O", 0.2206, 0.4898, 0.1628], ["O", 0.3566, 0.5524, 0.386], ["Nb", 0.9548, 0.7707, 0.2993], ["Nb", 0.4365, 0.6717, 0.464], ["Nb", 0.5516, 0.2126, 0.343], ["Nb", 0.6179, 0.9607, 0.982], ["N", 0.493, 0.4291, 0.0844], ["Nb", 0.8142, 0.1611, 0.3987], ["O", 0.3898, 0.0837, 0.8595], ["O", 0.9007, 0.7784, 0.5936], ["Nb", 0.3743, 0.962, 0.433], ["O", 0.7214, 0.7064, 0.7397], ["Nb", 0.3063, 0.3945, 0.3776], ["O", 0.7071, 0.8329, 0.9289], ["O", 0.3219, 0.9878, 0.1456], ["Nb", 0.021, 0.2522, 0.609], ["O", 0.2621, 0.6968, 0.743], ["O", 0.678, 0.195, 0.7358], ["Nb", 0.2981, 0.0076, 0.9636], ["N", 0.7215, 0.0466, 0.3366], ["O", 0.15, 0.4688, 0.4207], ["O", 0.4201, 0.9713, 0.598], ["O", 0.747, 0.5809, 0.5224], ["O", 0.989, 0.1752, 0.0107], ["O", 0.3321, 0.7894, 0.4764], ["Nb", 0.0334, 0.9468, 0.7844], ["O", 0.4501, 0.6039, 0.604], ["O", 0.4296, 0.2275, 0.6923], ["O", 0.6807, 0.2495, 0.4412], ["Nb", 0.7506, 0.922, 0.2355], ["Nb", 0.2055, 0.7076, 0.8897], ["Nb", 0.7258, 0.6174, 0.3652], ["N", 0.4598, 0.0953, 0.3955], ["O", 0.5968, 0.1271, 0.9696], ["O", 0.4647, 0.3455, 0.339], ["O", 0.7762, 0.0269, 0.0843], ["O", 0.5673, 0.2038, 0.1809], ["O", 0.5593, 0.7912, 0.5293]]}, "structure_after_r2scan": {"lattice_angstrom": [[11.577, 0.174, -0.599], [0.174, 11.455, 0.256], [-0.599, 0.256, 11.665]], "sites_fractional": [["O", 0.8306, 0.2483, 0.2464], ["Nb", 0.8361, 0.4062, 0.1791], ["Nb", 0.0866, 0.1998, 0.8887], ["Nb", 0.9875, 0.5166, 0.9084], ["O", 0.9744, 0.5589, 0.7465], ["O", 0.521, 0.3086, 0.8677], ["O", 0.8683, 0.145, 0.5634], ["Nb", 0.088, 0.5244, 0.1677], ["Nb", 0.9533, 0.0121, 0.0851], ["O", 0.1138, 0.1511, 0.5518], ["O", 0.3185, 0.4795, 0.7131], ["N", 0.2967, 0.3566, 0.487], ["Nb", 0.7839, 0.0913, 0.6866], ["Nb", 0.3905, 0.6278, 0.7609], ["O", 0.8235, 0.6006, 0.8651], ["O", 0.4622, 0.787, 0.7372], ["O", 0.9305, 0.3169, 0.4612], ["O", 0.0612, 0.7695, 0.8376], ["Nb", 0.8393, 0.6648, 0.6905], ["N", 0.1085, 0.5908, 0.9937], ["Nb", 0.5126, 0.1668, 0.7909], ["Nb", 0.6864, 0.6716, 0.9117], ["O", 0.5914, 0.6457, 0.3878], ["O", 0.2556, 0.8346, 0.9998], ["N", 0.2325, 0.0045, 0.4061], ["O", 0.99, 0.9096, 0.9889], ["O", 0.0969, 0.4009, 0.5713], ["O", 0.8723, 0.988, 0.7942], ["O", 0.9444, 0.6023, 0.4177], ["Nb", 0.49, 0.573, 0.0248], ["N", 0.7946, 0.767, 0.3255], ["O", 0.4292, 0.8463, 0.307], ["Nb", 0.4435, 0.8522, 0.1481], ["O", 0.7333, 0.354, 0.0418], ["O", 0.1597, 0.266, 0.7397], ["N", 0.451, 0.9259, 0.9832], ["N", 0.932, 0.901, 0.2253], ["Nb", 0.2464, 0.089, 0.2538], ["O", 0.4427, 0.6906, 0.1276], ["O", 0.6606, 0.6196, 0.0589], ["N", 0.9985, 0.4076, 0.252], ["O", 0.0465, 0.3645, 0.9102], ["Nb", 0.0193, 0.4565, 0.4142], ["O", 0.0528, 0.6763, 0.2162], ["O", 0.2473, 0.2431, 0.2731], ["O", 0.2244, 0.1747, 0.9913], ["Nb", 0.0912, 0.9891, 0.481], ["O", 0.5786, 0.9915, 0.8003], ["O", 0.9536, 0.2021, 0.7511], ["Nb", 0.5704, 0.8751, 0.6755], ["O", 0.9685, 0.0655, 0.3934], ["N", 0.7668, 0.495, 0.2822], ["Nb", 0.2742, 0.3452, 0.6431], ["N", 0.544, 0.6015, 0.8611], ["O", 0.0757, 0.9454, 0.639], ["O", 0.925, 0.4963, 0.0622], ["O", 0.1005, 0.0564, 0.1805], ["N", 0.3418, 0.5941, 0.9248], ["N", 0.6061, 0.8861, 0.1524], ["Nb", 0.5867, 0.2945, 0.0292], ["N", 0.1383, 0.0231, 0.8574], ["O", 0.7016, 0.9811, 0.6141], ["O", 0.0539, 0.8317, 0.4395], ["O", 0.2348, 0.4597, 0.1758], ["O", 0.3798, 0.5583, 0.3629], ["Nb", 0.9679, 0.7646, 0.3178], ["Nb", 0.4417, 0.6771, 0.4592], ["Nb", 0.5509, 0.1899, 0.3241], ["Nb", 0.6076, 0.9601, 0.9868], ["N", 0.495, 0.4181, 0.0753], ["Nb", 0.8212, 0.1664, 0.388], ["O", 0.3741, 0.0992, 0.8501], ["O", 0.9061, 0.7945, 0.6581], ["Nb", 0.4027, 0.9453, 0.4524], ["O", 0.6914, 0.7459, 0.7294], ["Nb", 0.3157, 0.4093, 0.338], ["O", 0.698, 0.8304, 0.9383], ["O", 0.3278, 0.0058, 0.1346], ["Nb", 0.0174, 0.2519, 0.6105], ["O", 0.254, 0.723, 0.7593], ["O", 0.6664, 0.19, 0.729], ["Nb", 0.2904, 0.0205, 0.9556], ["N", 0.7248, 0.0433, 0.332], ["O", 0.157, 0.5067, 0.3618], ["O", 0.4505, 0.9991, 0.597], ["O", 0.7787, 0.5947, 0.5554], ["O", 0.9764, 0.1524, 0.9881], ["O", 0.3244, 0.7867, 0.4761], ["Nb", 0.0243, 0.9191, 0.7868], ["O", 0.4556, 0.6058, 0.6021], ["O", 0.4057, 0.2383, 0.675], ["O", 0.6786, 0.2357, 0.4309], ["Nb", 0.7562, 0.9234, 0.2349], ["Nb", 0.2126, 0.7053, 0.9185], ["Nb", 0.7466, 0.6186, 0.3882], ["N", 0.4397, 0.0749, 0.3494], ["O", 0.5941, 0.127, 0.9615], ["O", 0.4635, 0.3278, 0.3246], ["O", 0.7805, 0.0118, 0.083], ["O", 0.5708, 0.1972, 0.1674], ["O", 0.5395, 0.8247, 0.5175]]}, "run_times": ["r²SCAN and HSE06 on the channel's crystal in our DFT code (8 atoms): 8 s on 16 vCPUs (Intel Xeon).", "melt and quench of the insulator on the channel with PET-MAD, 10 runs (274 atoms): 786 to 1,863 s each on 16 vCPUs (AMD EPYC, Intel Xeon).", "r²SCAN relaxation of the stack in our DFT code, 10 runs (370 atoms): 234 to 941 s each on 16 vCPUs (AMD EPYC, Intel Xeon).", "melt, quench and vibrations of the glass with PET-MAD, on its energy's gradient, 6 runs (101 atoms): 2,544 to 3,145 s each on 4 vCPUs (AMD EPYC).", "r²SCAN relaxation of the glass in our DFT code, 6 runs (101 atoms): 248 to 1,677 s each on 16 vCPUs (AMD EPYC, Intel Xeon).", "levels of the glass in our DFT code, once with HSE06 and twice with dielectric-dependent PBE0, 6 runs (101 atoms): 246 to 485 s each on 16 vCPUs (AMD EPYC, Intel Xeon)."]}